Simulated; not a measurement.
{"series": "elimination from an adsorbed fragment, as the site changes (reaction: CH₃* + H* → CH₂* + H₂(g); crystal: 4H-SiC; face: (000-1) with bilayer steps; cover of the other sites: H)", "what_changes": "the site", "about": "These values are gathered from the members' own records, and the series may have further members that aren't given here. A pair of members is compared in the methods that have both. The methods disagree on it if two put it in opposite orders, each by more than any stated margin, and it's otherwise too close to tell if one is within that margin. Signs are counted likewise. A percentage is null where the mean size is within the margin. Agreement between methods doesn't show that they're right.", "quantities": [{"quantity": "the barrier from the lowest earlier minimum on the surface to the saddle, in eV", "methods_and_checks": ["Plane-wave PAW DFT on slabs in the DFT code, with no zero-point terms. A learned potential proposed the structures, r²SCAN+rVV10 converged them, and any other method is a single point on those. This sort of step hasn't been checked against measurements. Where 17 of our saddles' energies from the gas were set against experiments, mostly for small molecules on silicon and metals, r²SCAN+rVV10 was off by 0.38 eV on average (70% of their mean size), and too low in 16. On the same structures the error was 0.30 eV (55%) in rev-vdW-DF2, 0.28 eV (51%) in RPBE. RPBE has no dispersion term, so can put a state that dispersion binds, as it does a large adsorbed molecule, far too high. The methods' agreement is therefore also counted without it. A value “on a cluster” is a hybrid's on the slab, corrected to the named method on a cluster that is cut from it, and so isn't independent of that hybrid's."], "members": [{"member": "at an atom of a step's edge and a top atom bonded to it (Si–CH₃ and C–H)", "r²SCAN+rVV10": 4.43, "HSE06-D3(BJ)": 4.67, "rev-vdW-DF2": 4.36, "RPBE": 4.4, "ωB97M-V": 4.96}, {"member": "at an atom of a step's edge and the lower terrace's nearest (Si–CH₃ and C–H)", "r²SCAN+rVV10": 4.39, "HSE06-D3(BJ)": 4.62, "rev-vdW-DF2": 4.44, "RPBE": 4.43, "ωB97M-V": 4.87}, {"member": "at two neighbouring atoms of a step's edge (Si–CH₃ and Si–H)", "r²SCAN+rVV10": 3.96, "CCSD(T) on a cluster": 4.22, "HSE06-D3(BJ)": 4.02, "rev-vdW-DF2": 3.74, "RPBE": 3.78, "ωB97M-V": 4.17}], "agreement": {"margin": 0.03, "all methods but RPBE and CCSD(T) on a cluster": {"on_each_member's_sign": {"agree": 3, "disagree": 0}, "on_each_pair's_order": {"agree": 2, "disagree": 1}}, "all methods": {"on_each_member's_sign": {"agree": 3, "disagree": 0}, "on_each_pair's_order": {"agree": 2, "disagree": 1}}, "HSE06-D3(BJ) against r²SCAN+rVV10": {"on_each_member's_sign": {"agree": 3, "disagree": 0}, "on_each_pair's_order": {"agree": 3, "disagree": 0}, "mean_difference": 0.177, "mean_absolute_difference_as_percent_of_the_mean_size": 4.1, "mean_absolute_difference_in_changes_between_members_as_percent_of_their_mean_size": 38.3}, "rev-vdW-DF2 against r²SCAN+rVV10": {"on_each_member's_sign": {"agree": 3, "disagree": 0}, "on_each_pair's_order": {"agree": 2, "disagree": 1}, "mean_difference": -0.08, "mean_absolute_difference_as_percent_of_the_mean_size": 2.7, "mean_absolute_difference_in_changes_between_members_as_percent_of_their_mean_size": 57.4}, "ωB97M-V against r²SCAN+rVV10": {"on_each_member's_sign": {"agree": 3, "disagree": 0}, "on_each_pair's_order": {"agree": 3, "disagree": 0}, "mean_difference": 0.407, "mean_absolute_difference_as_percent_of_the_mean_size": 9.5, "mean_absolute_difference_in_changes_between_members_as_percent_of_their_mean_size": 68.1}, "RPBE against r²SCAN+rVV10": {"on_each_member's_sign": {"agree": 3, "disagree": 0}, "on_each_pair's_order": {"agree": 2, "disagree": 0, "too_close_to_tell": 1}, "mean_difference": -0.0567, "mean_absolute_difference_as_percent_of_the_mean_size": 2.0, "mean_absolute_difference_in_changes_between_members_as_percent_of_their_mean_size": 46.8}}}, {"quantity": "the largest rise on the whole way from the reactants to the products, any desorption included, in eV", "methods_and_checks": ["Plane-wave PAW DFT on slabs in the DFT code, with no zero-point terms. A learned potential proposed the structures, r²SCAN+rVV10 converged them, and any other method is a single point on those. This sort of step hasn't been checked against measurements. Where 17 of our saddles' energies from the gas were set against experiments, mostly for small molecules on silicon and metals, r²SCAN+rVV10 was off by 0.38 eV on average (70% of their mean size), and too low in 16. On the same structures the error was 0.30 eV (55%) in rev-vdW-DF2, 0.28 eV (51%) in RPBE. RPBE has no dispersion term, so can put a state that dispersion binds, as it does a large adsorbed molecule, far too high. The methods' agreement is therefore also counted without it. A value “on a cluster” is a hybrid's on the slab, corrected to the named method on a cluster that is cut from it, and so isn't independent of that hybrid's."], "members": [{"member": "at an atom of a step's edge and a top atom bonded to it (Si–CH₃ and C–H)", "r²SCAN+rVV10": 4.43, "HSE06-D3(BJ)": 4.67, "rev-vdW-DF2": 4.36, "RPBE": 4.4, "ωB97M-V": 4.96}, {"member": "at an atom of a step's edge and the lower terrace's nearest (Si–CH₃ and C–H)", "r²SCAN+rVV10": 4.39, "HSE06-D3(BJ)": 4.62, "rev-vdW-DF2": 4.44, "RPBE": 4.43, "ωB97M-V": 4.87}, {"member": "at two neighbouring atoms of a step's edge (Si–CH₃ and Si–H)", "r²SCAN+rVV10": 3.96, "CCSD(T) on a cluster": 4.22, "HSE06-D3(BJ)": 4.02, "rev-vdW-DF2": 3.74, "RPBE": 3.78, "ωB97M-V": 4.17}], "agreement": {"margin": 0.03, "all methods but RPBE and CCSD(T) on a cluster": {"on_each_member's_sign": {"agree": 3, "disagree": 0}, "on_each_pair's_order": {"agree": 2, "disagree": 1}}, "all methods": {"on_each_member's_sign": {"agree": 3, "disagree": 0}, "on_each_pair's_order": {"agree": 2, "disagree": 1}}, "HSE06-D3(BJ) against r²SCAN+rVV10": {"on_each_member's_sign": {"agree": 3, "disagree": 0}, "on_each_pair's_order": {"agree": 3, "disagree": 0}, "mean_difference": 0.177, "mean_absolute_difference_as_percent_of_the_mean_size": 4.1, "mean_absolute_difference_in_changes_between_members_as_percent_of_their_mean_size": 38.3}, "rev-vdW-DF2 against r²SCAN+rVV10": {"on_each_member's_sign": {"agree": 3, "disagree": 0}, "on_each_pair's_order": {"agree": 2, "disagree": 1}, "mean_difference": -0.08, "mean_absolute_difference_as_percent_of_the_mean_size": 2.7, "mean_absolute_difference_in_changes_between_members_as_percent_of_their_mean_size": 57.4}, "ωB97M-V against r²SCAN+rVV10": {"on_each_member's_sign": {"agree": 3, "disagree": 0}, "on_each_pair's_order": {"agree": 3, "disagree": 0}, "mean_difference": 0.407, "mean_absolute_difference_as_percent_of_the_mean_size": 9.5, "mean_absolute_difference_in_changes_between_members_as_percent_of_their_mean_size": 68.1}, "RPBE against r²SCAN+rVV10": {"on_each_member's_sign": {"agree": 3, "disagree": 0}, "on_each_pair's_order": {"agree": 2, "disagree": 0, "too_close_to_tell": 1}, "mean_difference": -0.0567, "mean_absolute_difference_as_percent_of_the_mean_size": 2.0, "mean_absolute_difference_in_changes_between_members_as_percent_of_their_mean_size": 46.8}}}, {"quantity": "the reaction energy, in eV", "methods_and_checks": ["Plane-wave PAW DFT on slabs in the DFT code, with no zero-point terms. A learned potential proposed the structures, r²SCAN+rVV10 converged them, and any other method is a single point on those. This sort of step hasn't been checked against measurements. Where 17 of our saddles' energies from the gas were set against experiments, mostly for small molecules on silicon and metals, r²SCAN+rVV10 was off by 0.38 eV on average (70% of their mean size), and too low in 16. On the same structures the error was 0.30 eV (55%) in rev-vdW-DF2, 0.28 eV (51%) in RPBE. RPBE has no dispersion term, so can put a state that dispersion binds, as it does a large adsorbed molecule, far too high. The methods' agreement is therefore also counted without it. A value “on a cluster” is a hybrid's on the slab, corrected to the named method on a cluster that is cut from it, and so isn't independent of that hybrid's."], "members": [{"member": "at an atom of a step's edge and a top atom bonded to it (Si–CH₃ and C–H)", "r²SCAN+rVV10": 3.3, "CCSD(T) on a cluster": 3.35, "HSE06-D3(BJ)": 3.35, "rev-vdW-DF2": 3.08, "RPBE": 2.9, "ωB97M-V": 3.38}, {"member": "at an atom of a step's edge and the lower terrace's nearest (Si–CH₃ and C–H)", "r²SCAN+rVV10": 2.63, "CCSD(T) on a cluster": 2.64, "HSE06-D3(BJ)": 2.66, "rev-vdW-DF2": 2.32, "RPBE": 2.24, "ωB97M-V": 2.67}, {"member": "at two neighbouring atoms of a step's edge (Si–CH₃ and Si–H)", "r²SCAN+rVV10": 2.76, "CCSD(T) on a cluster": 2.82, "HSE06-D3(BJ)": 2.82, "rev-vdW-DF2": 2.53, "RPBE": 2.32, "ωB97M-V": 2.85}], "agreement": {"margin": 0.03, "all methods but CCSD(T) on a cluster and RPBE": {"on_each_member's_sign": {"agree": 3, "disagree": 0}, "on_each_pair's_order": {"agree": 3, "disagree": 0}}, "all methods": {"on_each_member's_sign": {"agree": 3, "disagree": 0}, "on_each_pair's_order": {"agree": 3, "disagree": 0}}, "HSE06-D3(BJ) against r²SCAN+rVV10": {"on_each_member's_sign": {"agree": 3, "disagree": 0}, "on_each_pair's_order": {"agree": 3, "disagree": 0}, "mean_difference": 0.0467, "mean_absolute_difference_as_percent_of_the_mean_size": 1.6, "mean_absolute_difference_in_changes_between_members_as_percent_of_their_mean_size": 4.5}, "rev-vdW-DF2 against r²SCAN+rVV10": {"on_each_member's_sign": {"agree": 3, "disagree": 0}, "on_each_pair's_order": {"agree": 3, "disagree": 0}, "mean_difference": -0.253, "mean_absolute_difference_as_percent_of_the_mean_size": 8.7, "mean_absolute_difference_in_changes_between_members_as_percent_of_their_mean_size": 13.4}, "ωB97M-V against r²SCAN+rVV10": {"on_each_member's_sign": {"agree": 3, "disagree": 0}, "on_each_pair's_order": {"agree": 3, "disagree": 0}, "mean_difference": 0.07, "mean_absolute_difference_as_percent_of_the_mean_size": 2.4, "mean_absolute_difference_in_changes_between_members_as_percent_of_their_mean_size": 7.5}, "CCSD(T) on a cluster against r²SCAN+rVV10": {"on_each_member's_sign": {"agree": 3, "disagree": 0}, "on_each_pair's_order": {"agree": 3, "disagree": 0}, "mean_difference": 0.04, "mean_absolute_difference_as_percent_of_the_mean_size": 1.4, "mean_absolute_difference_in_changes_between_members_as_percent_of_their_mean_size": 7.5}, "RPBE against r²SCAN+rVV10": {"on_each_member's_sign": {"agree": 3, "disagree": 0}, "on_each_pair's_order": {"agree": 3, "disagree": 0}, "mean_difference": -0.41, "mean_absolute_difference_as_percent_of_the_mean_size": 14.2, "mean_absolute_difference_in_changes_between_members_as_percent_of_their_mean_size": 7.5}}}]}